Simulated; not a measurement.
{"formula": "Ba4Ga2O7", "space_group": "P2_1/c", "property": "vacancy", "of": {"defect": "O vacancy", "site": ["O", "4e", 0.2842, 0.7196, 0.2319], "charge": 0}, "method": {"name": "r²SCAN supercell, relaxed in a fixed cell", "program": "dft", "known_error": "In 25 pure metals the vacancy's energy was 0.3 eV from the measured one on average and up to 1.1 eV off, and O's in twelve oxides 0.8 eV and up to 1.9; no alloy or metallic compound was checked, and of magnetic compounds only two oxides, whose O vacancies were 0.3 and 0.9 eV too high."}, "notes": ["It is in a supercell of 156 atoms that repeats every 12.9 Å.", "In the compound the chemical potential of O is at most its element's, and wherever it is lower, the vacancy costs less by as much.", "Only the neutral defect was calculated, though in a crystal with a gap a charged one may cost less.", "An element's sites are numbered in the order in which the structure lists them.", "The remaining notes are on the crystal's structure and ground state.", "The gap in r²SCAN is typically 20 to 30% too narrow, by our tests."], "structure": {"cell": {"a": 17.72, "b": 10.683, "c": 7.293, "beta": 98.77}, "sites": [["Ba", "4e", 0.0773, 0.0841, 0.6754], ["Ba", "4e", 0.0964, 0.7144, 0.5066], ["Ba", "4e", 0.2452, 0.2142, 0.9566], ["Ba", "4e", 0.2503, 0.5452, 0.7945], ["Ba", "4e", 0.4043, 0.7365, 0.5486], ["Ba", "4e", 0.4194, 0.1044, 0.6696], ["Ga", "4e", 0.0661, 0.0737, 0.2036], ["Ga", "4e", 0.2652, 0.5599, 0.299], ["Ga", "4e", 0.4106, 0.071, 0.187], ["O", "2a", 0, 0, 0], ["O", "4e", 0.0064, 0.6559, 0.1816], ["O", "4e", 0.1001, 0.5682, 0.8381], ["O", "4e", 0.1418, 0.1848, 0.1793], ["O", "4e", 0.1827, 0.5344, 0.4186], ["O", "4e", 0.2609, 0.0613, 0.6176], ["O", "4e", 0.2842, 0.7196, 0.2319], ["O", "4e", 0.3445, 0.1773, 0.2837], ["O", "4e", 0.3524, 0.0023, 0.9682], ["O", "4e", 0.4254, 0.5638, 0.8481], ["O", "4e", 0.4946, 0.1603, 0.1497]], "relaxed_in": "r²SCAN", "starting_structure": "a measured one from the Crystallography Open Database"}, "values": {"formation_energy_with_its_atom_put_in_its_element_eV": 4.45, "the_same_with_no_atom_moved_eV": 4.91, "element_as": "O₂ molecules", "change_of_net_moment_muB": 0.0}, "ground_state": {"method": "r²SCAN", "program": "dft", "energy_above_hull_meV_per_atom": 0, "magnetic_order": "none"}, "notes_on_the_results": {"notes": ["Of the sites that DFT relaxed, the cheapest is O7.", "Relaxing moves the nearest atom, Ga, by 0.23 Å inwards.", "The crystal's gap in r²SCAN is 4.13 eV, and the vacancy leaves 2.0 electrons in it, about 1.4 eV above the valence band.", "A learned potential (PET-OMat) gave DFT its first guesses, and found no other low minimum by pushing the atoms around this vacancy. Also relaxed: O4, 0.02 eV higher (its largest move is O's 0.26 Å and its highest filled level lies about 1.5 eV above the valence band); O11, 0.02 eV higher (its largest move is Ga's 0.25 Å and its highest filled level lies about 1.6 eV above the valence band); O5, 0.23 eV higher (its largest move is Ga's 0.35 Å, its shortest new contact is Ba–O at 2.93 Å and its highest filled level lies about 1.7 eV above the valence band); O6, 0.30 eV higher; O1, 0.33 eV higher; O8, 0.40 eV higher; O3, 0.42 eV higher; O2, 0.42 eV higher; O10, 0.44 eV higher; O9, 0.55 eV higher."]}, "run_times": {"this_property": ["Choice of a supercell: 2 s on 16 vCPUs (AMD EPYC).", "The learned potential PET-OMat, relaxations of a supercell with a vacancy (155 atoms, 11 defect positions): 4.5 min on 16 vCPUs (AMD EPYC).", "r²SCAN relaxation in a fixed cell, 26 runs (3 k-points): from 51 s (155 atoms, 7 steps) to 4.6 min (155 atoms, 12 steps) on 16 vCPUs, summing to 74 min.", "r²SCAN single point, 66 runs: from 10 s (78 atoms, 6 k-points) to 3.9 min (155 atoms, 3 k-points, spin-polarised) on 16 vCPUs, summing to 2.0 h.", "Together these used 53 vCPU-hours.", "Its runs, timed or not, include those on the perfect crystal, but not any shared ones behind its element's energy."]}}